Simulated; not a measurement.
{"formula": "ZrPd4Pt", "space_group": "Cmmm", "property": "relaxed structure and formation energy", "method": {"name": "r²SCAN", "program": "dft", "known_error": "On alloys and other crystals with few anions or none in our tests, it missed measured formation enthalpies by 0.05 eV per atom and volumes by 1.5% on average. Its competing phases and elements may have used one too. Put on one zero, their energies agreed within 0.13 meV per atom in nine of ten, but about one magnetic run in fifty ended in another state."}, "notes": ["A learned potential took the relaxation's first steps, and DFT finished it. No distortion of lower symmetry was looked for, except any that an order of spins or orbitals brings, so the crystal may be unstable against one.", "The values with spin–orbit coupling rest on a further run, with no atom moved. All the others leave it out.", "The hull is built from a list of measured and predicted phases of these elements, in the same method. Most of those were relaxed by a learned potential and then loosely by DFT, which in a few left the potential's cell as it was.", "In our tests the cohesive energies of 22 transition metals missed by 0.4 eV per atom on average, and a compound carries its elements' errors in proportion.", "The states at the Fermi level are averaged over about 0.1 eV.", "A label such as Pd1 counts that element's sites, in the structure's order.", "The formation energy is relative to ω-Zr (lower in r²SCAN than its usual form), fcc Pd (ferromagnetic in r²SCAN, unlike the real metal; the moments lower that metal by about 10 meV per Pd atom) and fcc Pt.", "Our list of phases has no other structure of this formula, so none was compared."], "values": {"formation_energy_eV_per_atom": -0.673, "energy_above_hull_meV_per_atom": 0, "cohesive_energy_eV_per_atom": 5.3, "band_gap_eV": 0.0, "states_at_fermi_level_per_eV_per_atom": 0.39, "unenhanced_sommerfeld_coefficient_mJ_per_K2_per_mol_of_atoms": 0.93, "density_g_per_cm3": 12.5, "volume_Å3_per_atom": 15.77, "magnetic_order": "none", "formation_energy_with_spin_orbit_eV_per_atom": -0.663, "band_gap_with_spin_orbit_eV": 0.0, "states_at_fermi_level_with_spin_orbit_per_eV_per_atom": 0.4, "dimensions_of_bonding": 3, "is_polar": false, "nearest_neighbours_Å": {"Pd–Pd": 2.78, "Zr–Pd": 2.78, "Pd–Pt": 2.79}, "neighbours": {"Zr": "8 Pd (4 at 2.78 and 4 at 2.82 Å) and 4 Pt at 2.83 Å [cuboctahedron]", "Pd1": "2 Zr at 2.78 Å, 2 Pt at 2.79 Å and 8 Pd (2 at 2.82, 4 at 2.83 and 2 at 2.84 Å) [cuboctahedron]", "Pd2": "8 Pd (2 at 2.78, 2 at 2.82 and 4 at 2.83 Å), 2 Pt at 2.81 Å and 2 Zr at 2.82 Å [cuboctahedron]", "Pt": "8 Pd (4 at 2.79 and 4 at 2.81 Å) and 4 Zr at 2.83 Å [cuboctahedron]"}, "shortest_distances_of_other_pairs_Å": {"Zr–Zr": 3.99, "Pt–Pt": 3.99}, "lowest_mixture_of_other_formulas": [{"formula": "ZrPd5", "space_group": "Cmmm", "share_of_atoms": 0.444, "formation_energy_eV_per_atom": -0.617, "structure_is_by_analogy": true}, {"formula": "ZrPd8", "space_group": "I4/mmm", "share_of_atoms": 0.333, "formation_energy_eV_per_atom": -0.439, "structure_is_by_analogy": true}, {"formula": "ZrPt3", "space_group": "P6_3/mmc", "share_of_atoms": 0.222, "formation_energy_eV_per_atom": -1.119, "structure_is_from": "the Materials Project"}], "energy_above_that_mixture_meV_per_atom": -3}, "structure": {"cell": {"a": 3.995, "b": 11.786, "c": 4.018}, "sites": [["Zr", "2a", 0, 0, 0], ["Pd", "4i", 0, 0.3356, 0], ["Pd", "4j", 0, 0.1678, 0.5], ["Pt", "2c", 0.5, 0, 0.5]], "relaxed_in": "r²SCAN", "before_relaxation": {"source": "a guess, made by putting other elements into another crystal's structure, and relaxing or resizing it with learned potentials", "space_group": "Cmmm", "cell": {"a": 3.993, "b": 11.9, "c": 4.015}, "sites": [["Zr", "2a", 0, 0, 0], ["Pd", "4i", 0, 0.3358, 0], ["Pd", "4j", 0, 0.1667, 0.5], ["Pt", "2c", 0.5, 0, 0.5]]}}, "notes_on_the_results": {"notes": ["The relaxed crystal is itself among the listed phases, one built by analogy with a form of ScPd₄Pt.", "No lower state came from starting with parallel or opposed spins."]}, "run_times": {"relaxation_and_ground_state": ["The learned potential PET-MAD, first guess at the structure, which DFT may not use (6 atoms): 13 s on 4 vCPUs (Intel Xeon).", "r²SCAN single point, 12 runs: from 8 s (6 atoms, 120 k-points, spin-polarised) to 28 s (12 atoms, 210 k-points, spin-polarised, light settings) on 4 vCPUs (AMD EPYC), summing to 2.9 min.", "r²SCAN single point, 2 runs (12 atoms, spin-polarised, light settings): 12 s (200 k-points) and 14 s (270 k-points) on 16 vCPUs (AMD EPYC).", "r²SCAN relaxation (6 atoms, 400 k-points, 5 steps): 21 s on 4 vCPUs (AMD EPYC).", "r²SCAN single point with band energies (6 atoms, 480 k-points, bands at 358 k-points): 10 s on 16 vCPUs (AMD EPYC).", "r²SCAN single point with density of states (6 atoms, 300 k-points, 2,400-point k-mesh for the density of states): 16 s on 4 vCPUs (AMD EPYC).", "r²SCAN+SOC single point with density of states (6 atoms, 300 k-points, 2,400-point k-mesh for the density of states): 28 s on 16 vCPUs (AMD EPYC).", "Together these used 32 vCPU-minutes."]}}